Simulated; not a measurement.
{"formula": "K2BaThTe4", "space_group": "P2/m", "property": "refractive index and optical absorption", "method": {"name": "r²SCAN+rVV10 by independent particles, moved to HSE06's gap, without excitons, local fields, phonons or spin–orbit coupling", "program": "dft", "known_error": "In our tests on 54 crystals with direct gaps over 1.2 eV, it missed the refractive index measured below the gap by 3% on average, while Abbe numbers were about a quarter too high, and absorption near the edge was often only half the measured."}, "notes": ["If p, d or f levels of Te form a band edge, spin–orbit coupling mixes them, which can brighten a weak or forbidden transition, though not one that parity forbids, and can shrink the spread between polarisations.", "The onsets share the error of HSE06's gap. In our tests on 150 semiconductors to which it gave 1 to 4 eV, HSE06 missed the measured gap by 0.3 eV on average, and was up to about 1 eV too narrow in ionic ones.", "The remaining notes are on the crystal's structure and ground state.", "The gap in r²SCAN+rVV10 is typically 20 to 30% too narrow, by our tests.", "With spin–orbit coupling a gap in r²SCAN+rVV10 is usually too narrow, so it needn't be nearer the real one than the gap without."], "caution": "Some of these results are doubtful; see the notes after them.", "values": {"refractive_index_at_long_wavelengths": 2.4, "electronic_permittivity": 5.77, "refractive_index_at_589_nm": 2.69, "refractive_index_at_589_nm_by_polarisation": {"at 35° from c": 2.52, "along b": 2.76, "at 16° from a": 2.77}, "birefringence_at_long_wavelengths": 0.158, "birefringence_at_589_nm": 0.25, "abbe_number": null, "onset_of_direct_absorption_at_1_per_μm_eV": 2.69, "onset_above_band_gap_eV": 0.73, "onset_of_direct_absorption_at_10_per_μm_eV": 2.88, "direct_absorption_at_589_nm_per_μm": 0, "efficiency_of_an_ideal_solar_cell_0.5_μm_thick_by_direct_absorption_percent": 8.4}, "structure": {"cell": {"a": 8.385, "b": 4.743, "c": 8.489, "beta": 108.45}, "sites": [["K", "1a", 0, 0, 0], ["K", "1e", 0.5, 0.5, 0], ["Ba", "1f", 0, 0.5, 0.5], ["Th", "1g", 0.5, 0, 0.5], ["Te", "2m", 0.271, 0, 0.7258], ["Te", "2n", 0.2824, 0.5, 0.2815]], "relaxed_in": "r²SCAN+rVV10", "starting_structure": "a calculated one from the Alexandria database"}, "ground_state": {"method": "r²SCAN+rVV10", "program": "dft", "energy_above_hull_meV_per_atom": 26, "magnetic_order": "none"}, "notes_on_the_results": {"notes": ["Every transition is moved up by 0.28 eV, which makes the least direct gap 1.95 eV, as in HSE06. That is also its band gap.", "The transition across r²SCAN+rVV10's least direct gap, at Γ, is forbidden or nearly so: its Kane energy 2|p|²/m is under 0.01 eV. The first transition at that point whose mean Kane energy is 1 eV or more lies 0.85 eV higher.", "Direct absorption that is under 1 per μm, but can still matter in a thick piece, begins at the least direct gap of 1.95 eV.", "Some polarisation reaches 1 per μm at 2.66 eV, and at 2.80 eV all of them do, a spread of 0.14 eV. The first polarisation lies along b and the last nearly perpendicular to the ab plane, 90° apart.", "Up to 9 eV, the mean ε₂, smoothed by 0.1 eV, has peaks of 7.4 at 3.2 eV and 7.4 at 6.2 eV.", "The mean index rises by 0.3440 from 656 to 486 nm, for an Abbe number of 4.9, which doesn't count, since the crystal absorbs at or near those wavelengths.", "Sunlight (AM1.5G) offers 15.6 mA/cm² above the band gap of 1.95 eV, of which a film 500 nm thick on a mirror, with no reflection at its front, absorbs 5.6. With only the radiative loss of a perfect absorber with that gap, a film's efficiency would be 8.4%.", "Spin–orbit coupling, which is left out, narrows the least direct gap by 0.20 eV, and may move the onsets by as much."]}, "run_times": {"this_property": ["HSE06 single point with band energies (8 atoms, 45 k-points, bands at 7 k-points): 33 s on 16 vCPUs (Intel Xeon).", "r²SCAN+rVV10 single point with independent-particle optics (8 atoms, 54 k-points, 123 bands, k·p interpolation between the k-points): 1.7 min on 4 vCPUs (Intel Xeon).", "r²SCAN+rVV10 single point with independent-particle optics (8 atoms, 54 k-points, 1 k-point for the optics, 35 empty bands): 51 s on 4 vCPUs (Intel Xeon).", "Together these used 19 vCPU-minutes."]}}